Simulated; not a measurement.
{"formula": "Ag4HfTe4", "space_group": "I-42m", "property": "band gap under pressure", "method": {"name": "r²SCAN+rVV10, from cells of slightly less and more volume with the shape and atoms relaxed, at 0 K", "program": "dft", "known_error": "In our tests of r²SCAN on nine mostly stiff crystals without moments, the gap's dE/d ln V was on average 1.0 eV from the measured one and its dE/dP 7 meV per GPa, though a soft crystal's error per GPa can be many times that."}, "notes": ["The slopes leave out spin–orbit coupling, which can change them.", "The remaining notes are on the crystal's structure and ground state.", "r²SCAN+rVV10 puts Cu's and Ag's filled d levels too high, so such a compound's gap is typically 0.6 to 1.1 eV too narrow, and can close.", "With spin–orbit coupling a gap in r²SCAN+rVV10 is usually too narrow, so it needn't be nearer the real one than the gap without."], "caution": "Some of these results are doubtful; see the notes after them.", "structure": {"cell": {"a": 6.438, "c": 12.875}, "sites": [["Ag", "4c", 0, 0.5, 0], ["Ag", "4e", 0, 0, 0.2443], ["Hf", "2a", 0, 0, 0], ["Te", "8i", 0.2494, 0.2494, 0.1236]], "relaxed_in": "r²SCAN+rVV10", "starting_structure": "a calculated one from the Alexandria database"}, "values": {"gap_slope_with_pressure_meV_per_GPa": null, "gap_slope_with_log_volume_eV": null, "least_direct_gap_slope_with_log_volume_eV": -0.79, "hydrostatic_bulk_modulus_GPa": 43.2}, "ground_state": {"method": "r²SCAN+rVV10", "program": "dft", "energy_above_hull_meV_per_atom": 60, "band_gap_eV": 1.85, "band_gap_with_spin_orbit_eV": 1.73, "magnetic_order": "none"}, "notes_on_the_results": {"notes": ["With 2% less and more volume (steps of 0.02 in ln V), and the shape and atoms relaxed, the pressure changes by +0.92 and −0.81 GPa, which is a bulk modulus of 43.2 GPa. Each 1% of volume changes a by 0.37% and c by 0.26%.", "The r²SCAN+rVV10 gap changes by +13 meV when squeezed and by −29 meV when stretched. Those make no single slope, as the bottom of the conduction bands moves to another k-point when stretched. The squeezed side alone gives a dE/d ln V of −0.67 eV and the stretched side −1.44, and neither counts as a result.", "The least direct gap changes by +15 meV when squeezed and by −16 meV when stretched, so its dE/d ln V is −0.79 eV and its dE/dP is 18.3 meV per GPa.", "A slope of under 1 eV in the volume is within the method's error, so even its sign is unsure."]}, "run_times": {"this_property": ["r²SCAN+rVV10 relaxation in a fixed cell, 7 runs (9 atoms, 147 k-points): from 11 s (2 steps) to 17 s (3 steps) on 16 vCPUs (AMD EPYC), summing to 99 s.", "r²SCAN+rVV10 single point with band energies, 3 runs (9 atoms, 32 k-points): from 19 s (bands at 34 k-points) to 21 s (bands at 35 k-points) on 4 vCPUs (AMD EPYC), summing to 60 s.", "Together these used 30 vCPU-minutes."]}}